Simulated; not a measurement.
{"formula": "MgV2O6", "space_group": "C2/m", "property": "a calculation that gave no result", "of": {"calculation": "a search for hops in a learned potential", "settings": {"ion": "O", "by": "vacancy"}}, "method": {"name": "a search for hops in a learned potential, for the crystal as relaxed in r²SCAN", "program": "UPET 0.3.1, and the DFT code"}, "notes": ["The remaining notes are on the crystal's structure and ground state.", "A real form can lie above another if it is made at high pressure or temperature. DFT can also misrank two forms, as r²SCAN puts rutile above anatase, and hcp Co above bcc.", "In our tests on thirteen oxides of pentavalent V, the gap in r²SCAN was from 13% narrower than the measured one to 30% wider, and more often wider."], "caution": "Some of these results are doubtful; see the notes after them.", "structure": {"cell": {"a": 9.326, "b": 3.44, "c": 6.784, "beta": 111.57}, "sites": [["Mg", "2a", 0, 0, 0], ["V", "4i", 0.1952, 0, 0.6596], ["O", "4i", 0.0417, 0, 0.7267], ["O", "4i", 0.3085, 0, 0.4364], ["O", "4i", 0.3489, 0, 0.8854]], "relaxed_in": "r²SCAN", "starting_structure": "a measured one from the Crystallography Open Database"}, "ground_state": {"method": "r²SCAN", "program": "dft", "energy_above_hull_meV_per_atom": 13, "magnetic_order": "none"}, "notes_on_the_results": {"notes": ["No barrier is given for O by vacancies, since the search in the learned potential failed to reach the saddle of a hop that may decide the barrier, and a second search, in PET-OMat, gave no sound path either. So DFT had no sound path to calculate. The search ran in the learned potential PET-MAD, in a supercell of 72 atoms that repeats every 9.3 Å, with the crystal's lattice held. The vacancy and its saddles were then relaxed again in a cell of 288 atoms (13.8 Å), whose energies are given. The potential has no notion of charge. The vacancy is lowest at O3. It is 0.72 eV higher at O1. A plain vacancy at O2 isn't stable. Energies are counted from the vacancy's lowest form. The vacancy's lowest hops are one from O3 to O1, in which 2 atoms move together, by 2.90 and 2.74 Å, with its saddle at 0.94 eV (2.46 in the smaller cell); one from O3 to O1, of 2.66 Å along [201], at 1.14 eV; one from O3 to O1, in which 2 atoms move together, by 2.74 and 2.70 Å, at 1.33 eV; one from O1 to O1, in which 2 atoms move together, by 2.70 and 2.70 Å, at 1.33 eV; one from O3 to O3, in which 2 atoms move together, by 2.74 and 2.74 Å, at 1.35 eV. Of 21 candidate hops, 16 were followed to a saddle, and 2 of those proved to be several hops in a row. As the potential relaxes them, without DFT, the hops that it followed to a saddle cross the crystal along b at 1.33 eV, which is at best an upper limit. That figure doesn't count as a value. Halfway along, and roughly relaxed by the potential in the smaller cell, one hop whose saddle wasn't reached lies at 0.82 eV. The search broke down there, so that is no result. Its band had its highest image at 24.58 eV when given up, which is no result either. The search was then repeated with PET-OMat as the potential. As the potential relaxes them, without DFT, the hops that it followed to a saddle cross the crystal along b at 0.84 eV, which fails a check and may be far off. That figure doesn't count as a value. Halfway along, and roughly relaxed by the potential in the smaller cell, one hop whose saddle wasn't reached lies at 0.68 eV. The search broke down there, so that is no result. Its band had its highest image at 8.76 eV when given up, which is no result either. Every barrier, place, length and energy here, but the perfect crystal's, comes from structures that the learned potential relaxed and DFT didn't. Fixed settings of the search for hops, unless a run says otherwise: BFGS relaxes the defect's forms to 0.015 eV/Å or for 150 steps, whichever comes first. A band starts with 5 to 9 images between its ends, and has springs of 1 eV/Å² and the improved tangent. FIRE moves it to 0.3 eV/Å or for 25 steps, and then, with its top image climbing and looser limits for the others, to 0.04 eV/Å or for 80 steps. A band that passes a resting place is split there. A top image that hasn't settled is then moved on its own, by BFGS. A hop is given up if its ends relax to other places, if over 0.12 eV/Å is left on its top image, or if an atom jumps over 2.2 Å between images. In a larger cell BFGS relaxes each form and saddle to 0.01 eV/Å or for 110 steps, with a saddle kept from moving along its band. Any band still running 120 minutes into the search is stopped, and so is any relaxation at 180 minutes. Within one search, any second potential only recalculates the energies, with no atom moved, and its figures aren't given here.", "In hindsight, the atoms don't move in step in the hop whose moves are 2.70 and 2.70 Å, though they're said to move together. At the top of its path, at least one of them has under a third of the fastest one's pace, for the length of its move.", "The remaining notes are on the crystal's structure and ground state.", "The crystal lies 13 meV per atom above another structure of this formula, one built by analogy with a form of NiV₂O₆, in space group C2/c."]}, "run_times": {"this_calculation": ["The learned potential PET-MAD, relaxations and nudged elastic bands for a vacancy's hops (71 atoms, at least 16 paths, minima and saddles relaxed again with 287 atoms): 62 min on 16 vCPUs (Intel Xeon).", "The learned potential PET-OMat, relaxations and nudged elastic bands for a vacancy's hops (71 atoms, at least 8 paths, minima and saddles relaxed again with 287 atoms): 26 min on 16 vCPUs (AMD EPYC).", "Together these used 24 vCPU-hours."]}}